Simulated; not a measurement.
{"formula": "Mo3Mn8Ru", "space_group": "P3m1", "property": "Mössbauer parameters", "of": {"nucleus": "99Ru"}, "method": {"name": "r²SCAN", "program": "dft", "known_error": "In our tests its isomer shifts missed 11 measured ones by 0.06 mm/s on average, of a range of 1.9."}, "notes": ["The parameters are for atoms at rest. Velocities are for the γ ray of 89.4 keV. The coupling is eQVzz, for the excited level's tabulated quadrupole moment Q of +231 mb (Stone, IAEA, INDC(NDS)-0833, 2021).", "The hyperfine field rests on the calculated magnetic order, leaves out its orbital and dipolar parts, which can be as large, and isn't given as a value. In our tests on two oxides, with parallel spins, it was 0.9 and 2.9 times the measured one.", "The isomer shift is against Ru metal, from the density at the nucleus by a straight line that is fitted to the measured shifts of 11 sites. Four of those are complex ions, which we calculated in salts of our own choice. We haven't compared this nucleus's calculated couplings with measured ones.", "The gradients are those of the magnetic state, whose order, uneven filling of the orbitals or slight distortion can give a site a gradient or an asymmetry that the structure's symmetry forbids.", "The remaining notes are on the crystal's structure and ground state.", "A non-collinear magnetic order, of which none was calculated, may be lower.", "r²SCAN can give a metal moments that are too large, or that the real one lacks, and can choose the wrong order."], "caution": "The crystal's structure or ground state is in some doubt; see the notes after the results.", "values": {"sites": {"Ru": {"isomer_shift_mm_per_s": -0.16, "quadrupole_coupling_mm_per_s": -0.11, "Vzz_1e21_V_per_m2": -1.4, "asymmetry": 0.15, "Vzz_axis": "at 37° to its shortest bond (to Mn)", "contact_hyperfine_field_T": null}}}, "structure": {"cell": {"a": 4.842, "c": 7.804}, "sites": [["Mo", "1a", 0, 0, 0], ["Mo", "1a", 0, 0, 0.3532], ["Mo", "1b", "1/3", "2/3", 0.4971], ["Mn", "1c", "2/3", "1/3", 0.4266], ["Mn", "1c", "2/3", "1/3", 0.926], ["Mn", "3d", 0.4934, 0.5066, 0.1755], ["Mn", "3d", 0.8402, 0.1598, 0.678], ["Ru", "1b", "1/3", "2/3", 0.8561]], "relaxed_in": "r²SCAN", "starting_structure": "a calculated one from the Alexandria database"}, "ground_state": {"method": "r²SCAN", "program": "dft", "energy_above_hull_meV_per_atom": 143, "magnetic_order": "antiferromagnetic"}, "notes_on_the_results": {"notes": ["At Ru the calculation gives a contact hyperfine field of size 3.5 T.", "By Löwdin's projections, Ru's d orbitals hold 7.38 electrons, and dxy + dx²−y² − (dxz + dyz)/2 − dz² is 0.00, with z along the axis of Vzz. These counts move charge from anions to cations, so they compare only between sites with like neighbours, and to about 0.03 electron. A positive imbalance makes Vzz more positive, but uneven p orbitals, which aren't counted, often outweigh it.", "The remaining notes are on the crystal's structure and ground state.", "In its magnetic order, a distortion strains the crystal by up to 0.3% and shifts atoms by up to 0.06 Å, which is averaged out in the structure that is given."]}, "run_times": {"this_property": ["r²SCAN single point with electric field gradients, 2 runs (24 atoms, spin-polarised): 2.6 min (294 k-points) and 17 min (560 k-points) on 16 vCPUs (AMD EPYC).", "r²SCAN single point (24 atoms, 294 k-points, spin-polarised): 3.9 min on 16 vCPUs (Intel Xeon).", "Together these used 6.1 vCPU-hours."]}}